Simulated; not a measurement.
{"formula": "CrB2", "space_group": "P6/mmm", "property": "the formation energy and the cohesive energy", "method": {"name": "the RPA on formation and cohesion, starting from the crystal as relaxed in r²SCAN", "program": "VASP 6.6.1", "as_run": ["VASP calculated the energy by the RPA, with exact exchange, on r²SCAN's orbitals, for the structure that r²SCAN relaxed, and moved no atom."], "by_quantity": ["formation energy, cohesive energy: RPA"], "in_general": "Exact exchange plus correlation in the random-phase approximation (RPA), on r²SCAN's orbitals, for the relaxed crystal, its elements and most free atoms, without vibrations. It takes metals and magnets. In our tests it missed 41 measured formation enthalpies by 0.05 eV per atom on average, and r²SCAN by 0.07. Twelve light insulators' cohesive energies were 0.1 to 0.4 eV per atom below the measurements in Goldzak et al. (2022). VASP gives the exchange and correlation energies. In a second check, our DFT code repeats them for the crystal and most elements, but no free atom. Our own scripts combine and extrapolate runs with several cutoffs, k-meshes, boxes and frozen cores.", "caveats": ["In our two tests on magnetic alloys the RPA was no surer than r²SCAN: both came within 0.02 eV per atom of CoPt's measured formation enthalpy, and bound FePt about 0.1 too strongly.", "The error is judged from the changes with the k-mesh and from tests against a second program. The cohesive energy's error also has an allowance for the free atoms, which is largest, and partly a guess, for an open d shell. Both errors leave out the RPA's own error.", "The RPA's orbitals, r²SCAN's and not PBEsol's, were chosen here partly because they matched measured energies and volumes slightly better, in tests that may have included this crystal."]}, "notes": ["VASP calculated the energy by the RPA, with exact exchange, on r²SCAN's orbitals, for the structure that r²SCAN relaxed, and moved no atom.", "In our two tests on magnetic alloys the RPA was no surer than r²SCAN: both came within 0.02 eV per atom of CoPt's measured formation enthalpy, and bound FePt about 0.1 too strongly.", "Each code has its own such shift, which cancels in a formation energy as far as the atoms keep their elements' moments.", "The error is judged from the changes with the k-mesh and from tests against a second program. The cohesive energy's error also has an allowance for the free atoms, which is largest, and partly a guess, for an open d shell. Both errors leave out the RPA's own error. The calculations went as far as 75 k-points for CrB₂."], "values": {"formation_energy_by_the_RPA_in_eV_per_atom": -0.34, "cohesive_energy_by_the_RPA_in_eV_per_atom": 5.27}, "structure": {"cell": {"a": 2.964, "c": 3.082}, "sites": [["Cr", "1a", 0, 0, 0], ["B", "2d", "1/3", "2/3", 0.5]], "relaxed_in": "r²SCAN", "starting_structure": "a measured one from the Crystallography Open Database"}, "notes_on_the_results": {"notes": ["Formation energy by the RPA: −0.34 ± 0.04 eV per atom, from antiferromagnetic bcc Cr (space group Im-3m) and α-rhombohedral B (space group R-3m), whose energies were found beforehand. r²SCAN makes the moments of metallic Cr too large, so the magnetic part of its energy is the RPA's on PBEsol's orbitals, which in VASP lowers the metal's energy by 0.10 eV for each Cr atom. Solid B is as r²SCAN+rVV10 relaxed it, and Cr as PBE did.", "r²SCAN itself gives a formation energy of −0.351 eV per atom.", "Cohesive energy by the RPA: 5.27 ± 0.06 eV per atom, from free atoms, without zero-point motion. For comparison, it gives 3.62 for antiferromagnetic bcc Cr and 5.59 for α-rhombohedral B, in eV per atom.", "r²SCAN itself gives a cohesive energy of 5.64 eV per atom.", "CrB₂ was run with spin, in the magnetic order that it was relaxed in, and r²SCAN's orbitals give it up to 1.9 μB on an atom.", "The energy of CrB₂ is lowered by an estimated 0.03 eV per atom, in step with its pure elements' when their magnetism is taken from PBEsol's orbitals, which give truer moments."], "on_the_method": {"uncertainty_of_the_calculation": {"formation energy": "0.04 eV per atom", "cohesive energy": "0.06 eV per atom"}}}, "run_times": {"this_calculation": ["Choice of k-meshes: 1 s on 4 vCPUs (Intel Xeon).", "VASP, r²SCAN ground state, 2 runs (6 atoms, spin-polarised): 27 s (18 k-points) and 8.7 min (5,184 k-points) on 16 vCPUs.", "VASP, RPA@r²SCAN total energy with its ground state (6 atoms, 18 k-points, 460 eV cutoff, all bands, 307 eV response cutoff, spin-polarised): 10 min on 16 vCPUs (AMD EPYC).", "VASP, RPA@r²SCAN total energy at reduced cutoffs with its ground state, 3 runs (6 atoms, 380 eV cutoff, bands to 220 eV, 150 eV response cutoff, spin-polarised): from 70 s (18 k-points) to 8.8 min (75 k-points) on 16 vCPUs (Intel Xeon), summing to 13 min.", "Together these used 8.6 vCPU-hours."]}}